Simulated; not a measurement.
{"formula": "Ca2Pd2Ge3", "space_group": "Cmcm", "property": "plasma frequency and Fermi velocity", "method": {"name": "r²SCAN", "program": "The DFT code and BoltzTraP2 26.3.1", "known_error": "In our tests on 28 metals, its plasma frequencies missed the measured ones by 13% in the median and were mostly too high, most of all in the magnets Fe and FeSn, at 1.7 and 2.6 times the measured."}, "notes": ["BoltzTraP2 interpolated the bands from 925 irreducible k-points. The sums over the Fermi surface are at 300 K, without spin–orbit coupling. The plasma frequency is Drude's, unscreened. All electrons are taken to have one mean free path λ, which isn't calculated. Correlations that make electrons heavier are left out."], "structure": {"cell": {"a": 4.255, "b": 18.079, "c": 7.143}, "sites": [["Ca", "4c", 0, 0.0596, 0.25], ["Ca", "4c", 0, 0.8433, 0.25], ["Pd", "8f", 0, 0.3065, 0.5502], ["Ge", "4c", 0, 0.2269, 0.25], ["Ge", "8f", 0, 0.4393, 0.0742]], "relaxed_in": "r²SCAN", "starting_structure": "a calculated one from the Alexandria database"}, "values": {"plasma_frequency_eV": 3.02, "rms_fermi_velocity_1e5_m_per_s": 4.78, "resistivity_times_mean_free_path_1e-16_ohm_m2": 27.4, "lowest_plasma_frequency_eV": 2.07, "highest_plasma_frequency_eV": 3.88, "resistivity_times_mean_free_path_along_best_axis_1e-16_ohm_m2": 17.9, "resistivity_times_mean_free_path_along_worst_axis_1e-16_ohm_m2": 49.5}, "ground_state": {"method": "r²SCAN", "program": "dft", "energy_above_hull_meV_per_atom": 32, "magnetic_order": "none"}, "notes_on_the_results": {"notes": ["The plasma frequency is 3.88 eV along a, 2.82 along c and 2.07 along b, with a root mean square of 3.02. On their own k-mesh, these sums have 0.30 states per eV and atom at the Fermi level.", "The resistivity times λ is 17.9 × 10⁻¹⁶ Ω m² along a, 30.0 along c and 49.5 along b, with a harmonic mean of 27.4."]}, "run_times": {"this_property": ["r²SCAN single point with band energies, 7 runs (14 atoms, 162 k-points): from 16 s (bands at 80 k-points) to 46 s (bands at 320 k-points) on 16 vCPUs (AMD EPYC), summing to 3.4 min.", "BoltzTraP2, band interpolation and Boltzmann transport, 4 runs (14 atoms, 8 bands): from 4 s (80 irreducible k-points) to 8 s (925 irreducible k-points) on 4 vCPUs (AMD EPYC), summing to 20 s.", "Together these used 56 vCPU-minutes."]}}